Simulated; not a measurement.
{"formula": "Sc3RhGa3", "space_group": "C2/m", "property": "relaxed structure and formation energy", "method": {"name": "r²SCAN", "program": "dft", "known_error": "On alloys and other crystals with few anions or none in our tests, it missed measured formation enthalpies by 0.05 eV per atom and volumes by 1.5% on average. Its competing phases and elements may have used any of our builds. Put on one zero, their energies agreed within 0.13 meV per atom in nine of ten, but about one magnetic run in fifty ended in another state."}, "notes": ["A learned potential took the relaxation's first steps, and DFT finished it. No distortion of lower symmetry was looked for, except any that an order of spins or orbitals brings, so the crystal may be unstable against one.", "The hull is built from a list of measured and predicted phases of these elements, in the same method. Most of those were relaxed by a learned potential and then loosely by DFT, which in a few left the potential's cell as it was.", "In our tests the cohesive energies of 22 transition metals missed by 0.4 eV per atom on average, and a compound carries its elements' errors in proportion.", "The states at the Fermi level are averaged over about 0.1 eV.", "A label such as Sc1 counts that element's sites, in the structure's order.", "The formation energy is relative to hcp Sc (ferromagnetic in r²SCAN, unlike the real metal; the moments lower that metal by about 40 meV per Sc atom), fcc Rh and α-Ga.", "Our list of phases has no other structure of this formula, so none was compared."], "values": {"formation_energy_eV_per_atom": -0.769, "energy_above_hull_meV_per_atom": 44, "cohesive_energy_eV_per_atom": 4.49, "band_gap_eV": 0.0, "states_at_fermi_level_per_eV_per_atom": 0.45, "unenhanced_sommerfeld_coefficient_mJ_per_K2_per_mol_of_atoms": 1.06, "density_g_per_cm3": 5.64, "volume_Å3_per_atom": 18.81, "magnetic_order": "none", "dimensions_of_bonding": 3, "is_polar": false, "nearest_neighbours_Å": {"Rh–Ga": 2.41, "Ga–Ga": 2.52, "Sc–Ga": 2.83}, "neighbours": {"Sc1": "7 Ga at 2.83 to 3.32 Å, 4 Rh (2 at 2.95, 1 at 3.02 and 1 at 3.11 Å) and 4 Sc (1 at 3.31, 1 at 3.39 and 2 at 3.64 Å)", "Sc2": "7 Ga (2 at 2.86, 3 at 2.90 and 2 at 3.02 Å) and 6 Sc at 3.40 to 3.70 Å", "Sc3": "6 Ga at 2.85 to 3.00 Å, 2 Rh at 2.97 Å and 6 Sc at 3.31 to 3.70 Å", "Rh": "4 Ga (2 at 2.41, 1 at 2.52 and 1 at 2.58 Å) and 6 Sc at 2.95 to 3.11 Å", "Ga1": "3 Rh (2 at 2.41 and 1 at 2.52 Å), 1 Ga at 2.54 Å and 5 Sc (1 at 2.85, 2 at 2.90 and 2 at 2.99 Å)", "Ga2": "2 Ga at 2.52 and 2.54 Å (100° apart) and 7 Sc (2 at 2.86, 3 at 2.90 and 2 at 3.02 Å)", "Ga3": "1 Ga at 2.54 Å, 1 Rh at 2.58 Å and 7 Sc at 2.83 to 3.00 Å"}, "shortest_distances_of_other_pairs_Å": {"Rh–Rh": 3.34}, "lowest_mixture_of_other_formulas": [{"formula": "Sc3RhGa5", "space_group": "P-62m", "share_of_atoms": 0.429, "formation_energy_eV_per_atom": -0.812, "structure_is_by_analogy": true}, {"formula": "ScGa", "space_group": "Cmcm", "share_of_atoms": 0.381, "formation_energy_eV_per_atom": -0.683, "structure_is_from": "the Materials Project"}, {"formula": "ScRh", "space_group": "Pm-3m", "share_of_atoms": 0.191, "formation_energy_eV_per_atom": -1.075, "structure_is_from": "the Materials Project"}], "energy_above_that_mixture_meV_per_atom": 44}, "structure": {"cell": {"a": 10.264, "b": 4.08, "c": 13.318, "beta": 109.21}, "sites": [["Sc", "4i", 0.027, 0, 0.3809], ["Sc", "4i", 0.1042, 0, 0.9233], ["Sc", "4i", 0.232, 0, 0.2342], ["Rh", "4i", 0.2584, 0, 0.6013], ["Ga", "4i", 0.3694, 0, 0.4581], ["Ga", "4i", 0.3872, 0, 0.9243], ["Ga", "4i", 0.4768, 0, 0.7676]], "relaxed_in": "r²SCAN", "before_relaxation": {"source": "a calculated one from the Alexandria database", "space_group": "C2/m", "cell": {"a": 10.302, "b": 3.878, "c": 13.981, "beta": 107.62}, "sites": [["Sc", "4i", 0.0236, 0, 0.3783], ["Sc", "4i", 0.1125, 0, 0.9252], ["Sc", "4i", 0.2335, 0, 0.2356], ["Rh", "4i", 0.2686, 0, 0.622], ["Ga", "4i", 0.3642, 0, 0.4656], ["Ga", "4i", 0.3894, 0, 0.925], ["Ga", "4i", 0.4873, 0, 0.775]]}}, "notes_on_the_results": {"notes": ["No lower state came from starting with parallel or opposed spins."]}, "run_times": {"relaxation_and_ground_state": ["The learned potential PET-MAD, first guess at the structure, which DFT may not use (14 atoms): 14 s on 4 vCPUs (AMD EPYC).", "r²SCAN single point, 2 runs (14 atoms): 23 s (144 k-points, light settings) and 32 s (36 k-points, spin-polarised) on 4 vCPUs (AMD EPYC).", "r²SCAN single point, 10 runs (14 atoms): from 7 s to 20 s (both of those: 144 k-points, spin-polarised, light settings) on 16 vCPUs (AMD EPYC), summing to 2.3 min.", "r²SCAN relaxation (14 atoms, 144 k-points, 7 steps): 22 s on 16 vCPUs (AMD EPYC).", "r²SCAN single point with band energies (14 atoms, 200 k-points, bands at 253 k-points): 28 s on 16 vCPUs (AMD EPYC).", "Together these used 54 vCPU-minutes."]}}